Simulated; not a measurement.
{"molecule": "W(N2)", "what": "The cross section and rate for the ionisation of (dinitrogen)tungsten by electrons, with its polarisability, in the gas", "formula": "N2W", "ligands": {"N2": "dinitrogen"}, "about": "Each species is calculated as one molecule in vacuum, in its lowest form found. Molecules are chosen to fill series, and some have never been made.", "series": ["The ions of M(N2), in the gas", "The ions of WL (L neutral), in the gas", "The ions of W(CO)ₙ(N2), in the gas"], "method": {"structure": "The lowest form found of the neutral, a quintet, from starts that the learned potential OrbMol-v2 proposed. It was relaxed in ωB97X-D3(BJ), in PySCF.", "cross_section": "The binary-encounter-Bethe (BEB) model of Kim and Rudd (Phys. Rev. A 50, 3954), a formula with no fitted constant, on the binding and kinetic energies of Hartree–Fock orbitals from PySCF 2.15.1. Those are in def2-TZVP. The level with the largest share (82%) of the orbital that ωB97X-D3(BJ)'s ion lacks is moved to ωB97M-V's vertical ionisation energy, as is any that lies above that, and the others keep Hartree–Fock's energies, which are often too deep. The rates depend strongly on those levels, so they're rougher than the peak. It's the total over all the ions that a collision gives, but leaves out excitation followed by autoionisation. Orbitals of like energies are listed together. Atoms beyond Ne have that basis uncontracted, and SBKJC core potentials, after Huo and Kim (Chem. Phys. Lett. 319, 576). Ionisation from those cores is left out.", "on_G₀W₀'s_levels": "The same sum, on ωB97X-D3(BJ)'s orbitals in that basis, with their binding energies from PySCF's G₀W₀ (density-fitted, by analytic continuation), and with no level moved. Each estimates a band of the photoelectron spectrum, without spin–orbit coupling, though beyond about 20 eV a real band often breaks up into satellites. Levels that DFT puts deeper than 40 eV only keep DFT's energies, and are marked so. A level's make-up is Löwdin's, in the free atoms' orbitals. Each spin has levels of its own, which only roughly stand for the ion's multiplets.", "dipole_and_polarisability": "ωB97M-V without its VV10 term, in PySCF, with all electrons in x2c-TZVPPall and diffuse functions. The polarisability is the electronic part alone, from the dipole in small static fields."}, "checks_against_measurements": ["On 1 measured peak cross section of a transition metal's compound, BEB on Hartree–Fock's levels is off by 0.30 Å² (2.0%), but that is too few to judge. BEB on G₀W₀'s levels is off by 9.7%.", "The rates, and the cross sections away from the peak, aren't checked.", "On 23 measured first photoelectron bands of transition metals' compounds (mostly closed shells), G₀W₀ is off by a mean of 0.25 eV (2.6%) and at most 0.7 eV, which passes the limit of 5% that was set beforehand. Their deeper levels aren't checked.", "On 16 measured polarisabilities (of hydrides, halides, three metallocenes and OsO4), ωB97M-V is off by a mean of 0.31 Å³ (3.6%), which passes the limit of 6% that was set beforehand, as do its trends. It had no case like this one, so this counts as unchecked."], "doubts": ["Some of these results are doubtful; see the notes after them."], "vertical_ionisation_energy_eV": {"ωB97M-V": 7.13, "PBE0-D3(BJ)": 6.86, "r²SCAN-D4": 6.83, "B2GP-PLYP-D3(BJ)": 7.01, "CCSD(T)": 7.04}, "Hartree–Fock_orbitals_[binding_eV,kinetic_eV,electrons]": [[5.7, 8.9, 1, "moved to the ionisation energy"], [8.8, 23.8, 1], [9.9, 43.8, 4], [18.2, 45.4, 2], [18.4, 56.0, 1], [18.6, 44.5, 2], [19.4, 56.3, 1], [23.9, 61.6, 2], [41.0, 68.8, 2], [49.0, 51.2, 2], [50.4, 50.0, 1], [55.7, 48.8, 3], [90.7, 37.1, 1], [94.8, 35.8, 1], [427.8, 602.0, 4]], "BEB_cross_section_Å²": {"8 eV": 0.254, "10 eV": 0.959, "12 eV": 2.06, "15 eV": 3.42, "20 eV": 5.01, "30 eV": 7.1, "50 eV": 8.44, "70 eV": 8.59, "100 eV": 8.2, "200 eV": 6.45, "500 eV": 3.81, "1000 eV": 2.32}, "its_peak": {"eV": 65, "Å²": 8.6}, "BEB_rate_coefficient_for_Maxwellian_electrons_m³_per_s": {"kT = 2 eV": {"value": 1.1e-15, "with_the_methods'_highest_and_lowest_ionisation_energies": [1.1e-15, 1.3e-15]}, "kT = 3 eV": {"value": 5.5e-15, "with_the_methods'_highest_and_lowest_ionisation_energies": [5.5e-15, 6.1e-15]}, "kT = 5 eV": {"value": 2.3e-14, "with_the_methods'_highest_and_lowest_ionisation_energies": [2.3e-14, 2.5e-14]}, "kT = 10 eV": {"value": 8.3e-14, "with_the_methods'_highest_and_lowest_ionisation_energies": [8.3e-14, 8.6e-14]}}, "on_G₀W₀'s_levels": {"G₀W₀_levels_[binding_eV,kinetic_eV,electrons,make-up]": [[6.3, 12.8, 1, "87% W 6s"], [7.9, 43.4, 2, "99% W 5d"], [8.2, 22.0, 1, "67% W 6s, 32% W 5d"], [8.7, 44.5, 2, "80% W 5d"], [16.0, 56.7, 1, "59% N 2p, 33% N 2s"], [16.5, 57.1, 1, "60% N 2p, 31% N 2s"], [16.8, 45.8, 4, "95% N 2p"], [20.5, 62.3, 1, "44% N 2s, 44% N 2p"], [20.9, 61.2, 1, "45% N 2s, 42% N 2p"], [34.8, 69.8, 2, "68% N 2s, 28% N 2p"], [46.1, 50.8, 2, "100% W 5p", "DFT's"], [47.4, 50.0, 1, "98% W 5p", "DFT's"], [49.3, 49.6, 3, "99% W 5p", "DFT's"], [82.7, 37.4, 1, "99% W 5s", "DFT's"], [84.6, 36.9, 1, "99% W 5s", "DFT's"], [395.8, 601.3, 4, "100% N 1s", "DFT's"]], "BEB_cross_section_Å²": {"8 eV": 0.583, "10 eV": 2.01, "12 eV": 3.37, "15 eV": 4.93, "20 eV": 6.9, "30 eV": 9.26, "50 eV": 10.6, "70 eV": 10.6, "100 eV": 10.0, "200 eV": 7.75, "500 eV": 4.51, "1000 eV": 2.72}, "its_peak": {"eV": 60, "Å²": 10.7}, "BEB_rate_coefficient_for_Maxwellian_electrons_m³_per_s": {"kT = 2 eV": 2.1e-15, "kT = 3 eV": 9.1e-15, "kT = 5 eV": 3.4e-14, "kT = 10 eV": 1.1e-13}, "agreement": "Its first level, at 6.33 eV, is 6% below ωB97M-V's vertical ionisation energy without its spin–orbit shift. Its peak is 24% above that on Hartree–Fock's levels, and its rate at kT = 3 eV is 65% above theirs."}, "in_ωB97M-V": {"dipole_moment_D": 0.34, "mean_polarisability_Å³": 13.6}, "atoms_in_ωB97X-D3(BJ)_Å": "W 0.000 0.000 0.000; N -1.628 0.535 0.998; N -2.540 0.834 1.558", "notes_on_the_results": {"doubts": ["The spin–orbit shift, which is only rough for a transition metal's ions, is 0.39 eV for the vertical ionisation energy.", "The methods disagree on the spin of W(N2): the septet is lower in PBE0-D3(BJ) and r²SCAN-D4, by up to 0.16 eV. The relaxed W(N2) is taken as the quintet in every method."]}, "run_times": ["ωB97X-D3(BJ) relaxations of a neutral species, with its vibrations, and its single points in four functionals and with spin–orbit coupling, and its ions at that structure, its Hartree–Fock orbitals and its dipole in small fields, in PySCF (3 atoms): 807 s on 4 vCPUs (AMD EPYC).", "ωB97X-D3(BJ) single points of a neutral and its cation, with the neutral's Hartree–Fock orbitals and G0W0 levels, in PySCF (3 atoms): 17 s on 4 vCPUs (AMD EPYC)."]}